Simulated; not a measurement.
{"formula": "Bi4Cu4S9", "space_group": "Pnma", "property": "refractive index and optical absorption", "method": {"name": "r²SCAN by independent particles, moved to HSE06's gap, without excitons, local fields, phonons or spin–orbit coupling", "program": "dft", "known_error": "In our tests on 54 crystals with direct gaps over 1.2 eV, it missed the refractive index measured below the gap by 3% on average, while Abbe numbers were about a quarter too high, and absorption near the edge was often only half the measured."}, "notes": ["Local fields, which are strong in a molecule or a molecular ion, would lower the index most along its bonds, and can halve the birefringence. If p, d or f levels of Bi form a band edge, spin–orbit coupling mixes them, which can brighten a weak or forbidden transition, though not one that parity forbids, and can shrink the spread between polarisations.", "The onsets share the error of HSE06's gap. In our tests on 56 compounds of Tl, Pb or Bi, HSE06 without spin–orbit coupling missed the measured gap by 0.5 eV on average, and was usually too wide.", "The remaining notes are on the crystal's structure and ground state.", "The ground state's band edges weren't searched for again with spin–orbit coupling, so its gap with that may be too wide. The ground state's two gaps alone don't show whether spin–orbit coupling has inverted the bands.", "r²SCAN puts Cu's and Ag's filled d levels too high, so such a compound's gap is typically 0.6 to 1.1 eV too narrow, and can close.", "With spin–orbit coupling a gap in r²SCAN is usually too narrow, unless the bands are inverted, so it needn't be nearer the real one than the gap without."], "caution": "Some of these results are doubtful; see the notes after them.", "values": {"refractive_index_at_long_wavelengths": 3.42, "electronic_permittivity": 11.7, "refractive_index_at_589_nm": 4.52, "refractive_index_at_589_nm_by_polarisation": {"along a": 4.32, "along b": 4.61, "along c": 4.65}, "birefringence_at_long_wavelengths": 0.218, "birefringence_at_589_nm": 0.324, "abbe_number": null, "onset_of_direct_absorption_at_1_per_μm_eV": 1.77, "onset_above_band_gap_eV": 0.22, "onset_of_direct_absorption_at_10_per_μm_eV": 2.09, "direct_absorption_at_589_nm_per_μm": 11, "efficiency_of_an_ideal_solar_cell_0.5_μm_thick_by_direct_absorption_percent": 24.9}, "structure": {"cell": {"a": 31.896, "b": 3.924, "c": 11.616}, "sites": [["Bi", "4c", 0.0275, 0.25, 0.1302], ["Bi", "4c", 0.2205, 0.25, 0.8524], ["Bi", "4c", 0.3918, 0.25, 0.2644], ["Bi", "4c", 0.4097, 0.25, 0.896], ["Cu", "4c", 0.0153, 0.25, 0.5816], ["Cu", "4c", 0.1362, 0.25, 0.1122], ["Cu", "4c", 0.1947, 0.25, 0.5657], ["Cu", "4c", 0.3053, 0.25, 0.6575], ["S", "4c", 0.0203, 0.25, 0.3691], ["S", "4c", 0.0303, 0.25, 0.8842], ["S", "4c", 0.0857, 0.25, 0.6089], ["S", "4c", 0.1435, 0.25, 0.9195], ["S", "4c", 0.154, 0.25, 0.4027], ["S", "4c", 0.1899, 0.25, 0.2473], ["S", "4c", 0.2628, 0.25, 0.5068], ["S", "4c", 0.3165, 0.25, 0.1733], ["S", "4c", 0.4023, 0.25, 0.6683]], "relaxed_in": "r²SCAN", "starting_structure": "a measured one from the Crystallography Open Database"}, "ground_state": {"method": "r²SCAN", "program": "dft", "energy_above_hull_meV_per_atom": 17, "magnetic_order": "none"}, "notes_on_the_results": {"notes": ["Every transition is moved up by 0.61 eV, which makes the least direct gap 1.55 eV, as in HSE06. That is also its band gap.", "The transition across r²SCAN's least direct gap, at Γ, is forbidden or nearly so: its Kane energy 2|p|²/m is under 0.01 eV. The first transition at that point whose mean Kane energy is 1 eV or more lies 0.26 eV higher.", "Some polarisation reaches 1 per μm at 1.61 eV, and at 1.94 eV all of them do, a spread of 0.33 eV. By axis, it is first reached at 1.94 eV along a, 1.61 eV along b and 1.77 eV along c. In between, the strongest absorption falls back to 0.57 per μm, at 1.70 eV.", "Up to 9 eV, the mean ε₂, smoothed by 0.1 eV, has a peak of 17 at 3.5 eV.", "Light of 589 nm lies above the direct gap, so the index there is the real part of a complex one, which we haven't tested and which can change fast with the wavelength. The mean index rises by 0.3177 from 656 to 486 nm, for an Abbe number of 11.1, which doesn't count, since the crystal absorbs at or near those wavelengths.", "Sunlight (AM1.5G) offers 27.3 mA/cm² above the band gap of 1.55 eV, of which a film 500 nm thick on a mirror, with no reflection at its front, absorbs 21.7. With only the radiative loss of a perfect absorber with that gap, a film's efficiency would be 24.9%.", "Spin–orbit coupling, which is left out, narrows the least direct gap by 0.57 eV, and may move the onsets by as much. A solar cell's efficiency could be far from this one.", "The remaining notes are on the crystal's structure and ground state.", "Learned potentials relaxed some other structures of this formula and put them higher, and DFT didn't calculate them, so one may still be lower."]}, "run_times": {"this_property": ["HSE06 single point with band energies (68 atoms, 6 k-points, bands at 3 k-points): 99 s on 32 vCPUs (AMD EPYC).", "r²SCAN single point with independent-particle optics (68 atoms, 28 k-points, 14-point k-mesh for the optics, 652 bands, k·p interpolation between the k-points): 2.9 min on 16 vCPUs (AMD EPYC).", "r²SCAN single point with independent-particle optics (68 atoms, 28 k-points, 1 k-point for the optics, 95 empty bands): 2.6 min on 16 vCPUs (AMD EPYC).", "Together these used 2.4 vCPU-hours."]}}